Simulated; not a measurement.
{"material": "amorphous Al₀.₅Si₀.₅O₁.₂₇N₀.₃₂ on 4H-SiC", "family": "amorphous insulators on GaN and silicon carbide", "design": {"channel": "4H-SiC", "host": "Al", "guest": "Si", "share": 0.5, "nitrogen": 0.2}, "what": "one periodic stack of amorphous Al₀.₅Si₀.₅O₁.₂₇N₀.₃₂ and 4H-SiC(0001), with two interfaces", "formula": "Al22C120H24N16O65Si142", "method": "Quenched from the melt with the learned potential PET-MAD, and partly relaxed in r²SCAN with the channel's inner planes held. The barriers use this stack's line-up, HSE06 edges for the channel, and dielectric-dependent PBE0 edges for the vibrating glass. The channel is two mirrored halves, whose backs are capped with hydrogen and face each other across a gap.", "check_against_measurements": {"summary": "Barriers for holes were compared with 18 photoemission values from three groups, mostly of simple oxides on GaN. A change of insulator within one group's values was 0.63 eV off, against 1.03 eV for predicting no change, but among the metal oxides alone it was hardly better than predicting no change. Barriers for electrons failed the same check (1.6 eV off, no better than no change), and oxynitrides, the interface's own dipole and the other properties are unchecked.", "properties": {"barrier for holes": {"bar": "missed, with an error in a change of 0.63 eV, where 0.5 was allowed and predicting no change gives 1.03", "least_change_taken_as_resolved": "0.65 eV"}}, "failed": {"barrier for electrons": "an error in a change of 1.63 eV, against a bar of 0.50 and 1.60 for predicting no change"}}, "known_limit": "Against 12 measured cases on GaN and SiC, ten of this method's conduction edges were within about 0.8 eV, as often high as low. MgO's was about 3 eV too low, and that of an oxide of Al and Ti 1.5 eV too high. So a change in the barrier for electrons between insulators was no better than predicting none.", "caveats": ["By our own rule, a cell is partly crystallised if its cations' strongest Bragg peak is over half a perfect crystal's. Glassy ones have 0.15 to 0.4 of it, and some lie between.", "The hybrid's gaps of these glasses can miss those of real films by about 2 eV either way. Silica's is 9.9 eV against a measured 8.9 (Afanas'ev and Stesmans, 2000), and MgO's barriers on GaN are 2.3 eV for holes and 0.1 for electrons, against a measured 1.2 and 2.8 (Supardan and colleagues, 2019)."], "against_photoemission": "This very pair wasn't compared. In the check's Al₂O₃ on 4H-SiC, the insulator's conduction edge over the channel's valence edge is 0.82 eV below one group's measured value, and the barrier for holes is 0.71 eV above one group's measured value. In the check's Al₂Hf₂O₇ on 4H-SiC, the insulator's conduction edge over the channel's valence edge is 0.24 eV below one group's measured value, and the barrier for holes is 1.01 eV above one group's measured value. In the check's SiO₂ on 4H-SiC, the insulator's conduction edge over the channel's valence edge is 0.13 eV above one group's measured value, and the barrier for holes is 0.88 eV above one group's measured value. Nitrogen moves the valence edge, and this design may miss by another amount.", "quench_ps": 13.8, "partly_crystallised": false, "strongest_bragg_peak_of_the_cations": 0.212, "barriers_ev": {"electrons": 2.076, "holes": 1.682}, "r2scan_gap_at_one_k_point_ev": 0.821, "largest_force_left_ev_angstrom": 0.146, "structure_from_learned_potential": {"lattice_angstrom": [[9.228, 5.328, 0.0], [-9.228, 5.328, 0.0], [0.0, 0.0, 44.779]], "sites_fractional": [["Si", 0.0011, 0.5051, 0.6122], ["Si", 0.1701, 0.8409, 0.6105], ["Si", 0.0027, 0.0045, 0.6144], ["Si", 0.1671, 0.3394, 0.6126], ["Si", 0.337, 0.6734, 0.6126], ["Si", 0.3379, 0.1716, 0.6123], ["Si", 0.5046, 0.5023, 0.6136], ["Si", 0.6675, 0.8407, 0.6111], ["Si", 0.5051, 0.0088, 0.6114], ["Si", 0.6726, 0.3418, 0.613], ["Si", 0.8398, 0.6722, 0.6123], ["Si", 0.8421, 0.1782, 0.612], ["C", 0.17, 0.6718, 0.5985], ["C", 0.3379, 0.0065, 0.5975], ["C", 0.169, 0.1716, 0.5998], ["C", 0.3368, 0.5043, 0.5996], ["C", 0.501, 0.8386, 0.5974], ["C", 0.5031, 0.3368, 0.5983], ["C", 0.6691, 0.6718, 0.5993], ["C", 0.8382, 0.0071, 0.5991], ["C", 0.6735, 0.1743, 0.5982], ["C", 0.8363, 0.5055, 0.5971], ["C", 0.0026, 0.8413, 0.5974], ["C", 0.005, 0.3404, 0.597], ["Si", 0.167, 0.6672, 0.556], ["Si", 0.3342, 0.0013, 0.5556], ["Si", 0.1666, 0.167, 0.5564], ["Si", 0.3338, 0.5006, 0.5564], ["Si", 0.4997, 0.8339, 0.5556], ["Si", 0.5007, 0.334, 0.5561], ["Si", 0.6669, 0.6671, 0.5564], ["Si", 0.8347, 0.0013, 0.5561], ["Si", 0.6683, 0.1684, 0.556], ["Si", 0.8338, 0.5007, 0.5557], ["Si", 0.9999, 0.8348, 0.5557], ["Si", 0.0005, 0.3344, 0.5555], ["C", 0.1667, 0.5, 0.5418], ["C", 0.3333, 0.8333, 0.5418], ["C", 0.1667, 1.0, 0.5418], ["C", 0.3333, 0.3333, 0.5418], ["C", 0.5, 0.6667, 0.5418], ["C", 0.5, 0.1667, 0.5418], ["C", 0.6667, 0.5, 0.5418], ["C", 0.8333, 0.8333, 0.5418], ["C", 0.6667, 1.0, 0.5418], ["C", 0.8333, 0.3333, 0.5418], ["C", 0.0, 0.6667, 0.5418], ["C", 0.0, 0.1667, 0.5418], ["Si", 0.1667, 0.5, 0.4995], ["Si", 0.3333, 0.8333, 0.4995], ["Si", 0.1667, 1.0, 0.4995], ["Si", 0.3333, 0.3333, 0.4995], ["Si", 0.5, 0.6667, 0.4995], ["Si", 0.5, 0.1667, 0.4995], ["Si", 0.6667, 0.5, 0.4995], ["Si", 0.8333, 0.8333, 0.4995], ["Si", 0.6667, 1.0, 0.4995], ["Si", 0.8333, 0.3333, 0.4995], ["Si", 0.0, 0.6667, 0.4995], ["Si", 0.0, 0.1667, 0.4995], ["C", 0.1667, 0.6667, 0.4854], ["C", 0.3333, 0.0, 0.4854], ["C", 0.1667, 0.1667, 0.4854], ["C", 0.3333, 0.5, 0.4854], ["C", 0.5, 0.8333, 0.4854], ["C", 0.5, 0.3333, 0.4854], ["C", 0.6667, 0.6667, 0.4854], ["C", 0.8333, 0.0, 0.4854], ["C", 0.6667, 0.1667, 0.4854], ["C", 0.8333, 0.5, 0.4854], ["C", 0.0, 0.8333, 0.4854], ["C", 0.0, 0.3333, 0.4854], ["Si", 0.1667, 0.6667, 0.4433], ["Si", 0.3333, 0.0, 0.4433], ["Si", 0.1667, 0.1667, 0.4433], ["Si", 0.3333, 0.5, 0.4433], ["Si", 0.5, 0.8333, 0.4433], ["Si", 0.5, 0.3333, 0.4433], ["Si", 0.6667, 0.6667, 0.4433], ["Si", 0.8333, 0.0, 0.4433], ["Si", 0.6667, 0.1667, 0.4433], ["Si", 0.8333, 0.5, 0.4433], ["Si", 0.0, 0.8333, 0.4433], ["Si", 0.0, 0.3333, 0.4433], ["C", 1.0, 0.5, 0.4294], ["C", 0.1667, 0.8333, 0.4294], ["C", 0.0, 0.0, 0.4294], ["C", 0.1667, 0.3333, 0.4294], ["C", 0.3333, 0.6667, 0.4294], ["C", 0.3333, 0.1667, 0.4294], ["C", 0.5, 0.5, 0.4294], ["C", 0.6667, 0.8333, 0.4294], ["C", 0.5, 1.0, 0.4294], ["C", 0.6667, 0.3333, 0.4294], ["C", 0.8333, 0.6667, 0.4294], ["C", 0.8333, 0.1667, 0.4294], ["Si", 1.0, 0.5, 0.3871], ["Si", 0.1667, 0.8333, 0.3871], ["Si", 0.0, 0.0, 0.3871], ["Si", 0.1667, 0.3333, 0.3871], ["Si", 0.3333, 0.6667, 0.3871], ["Si", 0.3333, 0.1667, 0.3871], ["Si", 0.5, 0.5, 0.3871], ["Si", 0.6667, 0.8333, 0.3871], ["Si", 0.5, 1.0, 0.3871], ["Si", 0.6667, 0.3333, 0.3871], ["Si", 0.8333, 0.6667, 0.3871], ["Si", 0.8333, 0.1667, 0.3871], ["C", 0.1667, 0.6667, 0.373], ["C", 0.3333, 0.0, 0.373], ["C", 0.1667, 0.1667, 0.373], ["C", 0.3333, 0.5, 0.373], ["C", 0.5, 0.8333, 0.373], ["C", 0.5, 0.3333, 0.373], ["C", 0.6667, 0.6667, 0.373], ["C", 0.8333, 0.0, 0.373], ["C", 0.6667, 0.1667, 0.373], ["C", 0.8333, 0.5, 0.373], ["C", 0.0, 0.8333, 0.373], ["C", 0.0, 0.3333, 0.373], ["H", 0.1667, 0.6667, 0.3491], ["H", 0.3333, 0.0, 0.3491], ["H", 0.1667, 0.1667, 0.3491], ["H", 0.3333, 0.5, 0.3491], ["H", 0.5, 0.8333, 0.3491], ["H", 0.5, 0.3333, 0.3491], ["H", 0.6667, 0.6667, 0.3491], ["H", 0.8333, 0.0, 0.3491], ["H", 0.6667, 0.1667, 0.3491], ["H", 0.8333, 0.5, 0.3491], ["H", 0.0, 0.8333, 0.3491], ["H", 0.0, 0.3333, 0.3491], ["Si", 0.9918, 0.4964, 0.0013], ["Si", 0.1609, 0.8328, 0.0064], ["Si", 0.9932, 0.0018, 0.9987], ["Si", 0.1529, 0.3267, 0.0003], ["Si", 0.3268, 0.6644, 0.9983], ["Si", 0.3336, 0.1875, 0.9998], ["Si", 0.4733, 0.466, 0.999], ["Si", 0.6573, 0.8235, 0.001], ["Si", 0.4998, 0.007, 0.9984], ["Si", 0.6661, 0.3371, 0.0016], ["Si", 0.8221, 0.6569, 0.9988], ["Si", 0.8226, 0.1664, 0.0005], ["C", 0.162, 0.6661, 0.0141], ["C", 0.3291, 0.0053, 0.0102], ["C", 0.1589, 0.1632, 0.0146], ["C", 0.3243, 0.4957, 0.0131], ["C", 0.4932, 0.8343, 0.0127], ["C", 0.5016, 0.329, 0.0176], ["C", 0.6541, 0.6527, 0.0128], ["C", 0.8257, 0.998, 0.0133], ["C", 0.6612, 0.1674, 0.0148], ["C", 0.8307, 0.5011, 0.0154], ["C", 0.9911, 0.8305, 0.0119], ["C", 0.9905, 0.3295, 0.015], ["Si", 0.1661, 0.6661, 0.0568], ["Si", 0.3336, 0.0021, 0.0559], ["Si", 0.1654, 0.1664, 0.0562], ["Si", 0.3329, 0.4997, 0.0557], ["Si", 0.499, 0.8337, 0.0555], ["Si", 0.5007, 0.3336, 0.0578], ["Si", 0.6633, 0.6623, 0.0555], ["Si", 0.8326, 0.0006, 0.0559], ["Si", 0.6661, 0.1668, 0.0566], ["Si", 0.8324, 0.5001, 0.0568], ["Si", 0.9978, 0.8325, 0.0563], ["Si", 0.9982, 0.332, 0.0566], ["C", 0.1667, 0.5, 0.0702], ["C", 0.3333, 0.8333, 0.0702], ["C", 0.1667, 1.0, 0.0702], ["C", 0.3333, 0.3333, 0.0702], ["C", 0.5, 0.6667, 0.0702], ["C", 0.5, 0.1667, 0.0702], ["C", 0.6667, 0.5, 0.0702], ["C", 0.8333, 0.8333, 0.0702], ["C", 0.6667, 1.0, 0.0702], ["C", 0.8333, 0.3333, 0.0702], ["C", 0.0, 0.6667, 0.0702], ["C", 0.0, 0.1667, 0.0702], ["Si", 0.1667, 0.5, 0.1125], ["Si", 0.3333, 0.8333, 0.1125], ["Si", 0.1667, 1.0, 0.1125], ["Si", 0.3333, 0.3333, 0.1125], ["Si", 0.5, 0.6667, 0.1125], ["Si", 0.5, 0.1667, 0.1125], ["Si", 0.6667, 0.5, 0.1125], ["Si", 0.8333, 0.8333, 0.1125], ["Si", 0.6667, 1.0, 0.1125], ["Si", 0.8333, 0.3333, 0.1125], ["Si", 0.0, 0.6667, 0.1125], ["Si", 0.0, 0.1667, 0.1125], ["C", 0.1667, 0.6667, 0.1265], ["C", 0.3333, 0.0, 0.1265], ["C", 0.1667, 0.1667, 0.1265], ["C", 0.3333, 0.5, 0.1265], ["C", 0.5, 0.8333, 0.1265], ["C", 0.5, 0.3333, 0.1265], ["C", 0.6667, 0.6667, 0.1265], ["C", 0.8333, 0.0, 0.1265], ["C", 0.6667, 0.1667, 0.1265], ["C", 0.8333, 0.5, 0.1265], ["C", 0.0, 0.8333, 0.1265], ["C", 0.0, 0.3333, 0.1265], ["Si", 0.1667, 0.6667, 0.1687], ["Si", 0.3333, 0.0, 0.1687], ["Si", 0.1667, 0.1667, 0.1687], ["Si", 0.3333, 0.5, 0.1687], ["Si", 0.5, 0.8333, 0.1687], ["Si", 0.5, 0.3333, 0.1687], ["Si", 0.6667, 0.6667, 0.1687], ["Si", 0.8333, 0.0, 0.1687], ["Si", 0.6667, 0.1667, 0.1687], ["Si", 0.8333, 0.5, 0.1687], ["Si", 0.0, 0.8333, 0.1687], ["Si", 0.0, 0.3333, 0.1687], ["C", 1.0, 0.5, 0.1826], ["C", 0.1667, 0.8333, 0.1826], ["C", 0.0, 0.0, 0.1826], ["C", 0.1667, 0.3333, 0.1826], ["C", 0.3333, 0.6667, 0.1826], ["C", 0.3333, 0.1667, 0.1826], ["C", 0.5, 0.5, 0.1826], ["C", 0.6667, 0.8333, 0.1826], ["C", 0.5, 1.0, 0.1826], ["C", 0.6667, 0.3333, 0.1826], ["C", 0.8333, 0.6667, 0.1826], ["C", 0.8333, 0.1667, 0.1826], ["Si", 1.0, 0.5, 0.2249], ["Si", 0.1667, 0.8333, 0.2249], ["Si", 0.0, 0.0, 0.2249], ["Si", 0.1667, 0.3333, 0.2249], ["Si", 0.3333, 0.6667, 0.2249], ["Si", 0.3333, 0.1667, 0.2249], ["Si", 0.5, 0.5, 0.2249], ["Si", 0.6667, 0.8333, 0.2249], ["Si", 0.5, 1.0, 0.2249], ["Si", 0.6667, 0.3333, 0.2249], ["Si", 0.8333, 0.6667, 0.2249], ["Si", 0.8333, 0.1667, 0.2249], ["C", 0.1667, 0.6667, 0.239], ["C", 0.3333, 0.0, 0.239], ["C", 0.1667, 0.1667, 0.239], ["C", 0.3333, 0.5, 0.239], ["C", 0.5, 0.8333, 0.239], ["C", 0.5, 0.3333, 0.239], ["C", 0.6667, 0.6667, 0.239], ["C", 0.8333, 0.0, 0.239], ["C", 0.6667, 0.1667, 0.239], ["C", 0.8333, 0.5, 0.239], ["C", 0.0, 0.8333, 0.239], ["C", 0.0, 0.3333, 0.239], ["H", 0.1667, 0.6667, 0.2629], ["H", 0.3333, 0.0, 0.2629], ["H", 0.1667, 0.1667, 0.2629], ["H", 0.3333, 0.5, 0.2629], ["H", 0.5, 0.8333, 0.2629], ["H", 0.5, 0.3333, 0.2629], ["H", 0.6667, 0.6667, 0.2629], ["H", 0.8333, 0.0, 0.2629], ["H", 0.6667, 0.1667, 0.2629], ["H", 0.8333, 0.5, 0.2629], ["H", 0.0, 0.8333, 0.2629], ["H", 0.0, 0.3333, 0.2629], ["O", 0.3458, 0.6789, 0.6493], ["O", 0.2414, 0.6127, 0.7044], ["O", 0.2679, 0.0495, 0.6981], ["O", 0.6486, 0.9533, 0.7985], ["N", 0.9115, 0.8633, 0.8035], ["Al", 0.8374, 0.5042, 0.6668], ["O", 0.0132, 0.365, 0.7008], ["O", 0.8676, 0.1952, 0.6493], ["O", 0.5739, 0.6862, 0.7926], ["O", 0.1796, 0.1655, 0.918], ["O", 0.5212, 0.0495, 0.9626], ["Al", 0.4703, 0.374, 0.8404], ["N", 0.0107, 0.9945, 0.6554], ["O", 0.6765, 0.3573, 0.965], ["Al", 0.2783, 0.7374, 0.7576], ["O", 0.7746, 0.6464, 0.7508], ["Si", 0.9062, 0.0033, 0.6869], ["Al", 0.2071, 0.3589, 0.7879], ["Si", 0.2645, 0.3171, 0.9425], ["O", 0.3444, 0.1906, 0.8594], ["Al", 0.4337, 0.1047, 0.6748], ["O", 0.8318, 0.8358, 0.6969], ["O", 0.3553, 0.756, 0.9055], ["O", 0.4415, 0.1211, 0.7612], ["N", 0.0565, 0.92, 0.7465], ["O", 0.5987, 0.4765, 0.9234], ["O", 0.8445, 0.9149, 0.9093], ["O", 0.0509, 0.7957, 0.6969], ["Al", 0.955, 0.4278, 0.8279], ["Si", 0.1046, 0.1967, 0.7431], ["O", 0.3431, 0.408, 0.8181], ["N", 0.146, 0.3133, 0.8692], ["Si", 0.0117, 0.8225, 0.6636], ["Al", 0.2638, 0.005, 0.8458], ["O", 0.3209, 0.8943, 0.86], ["O", 0.5942, 0.7043, 0.9051], ["Si", 0.6175, 0.9656, 0.6669], ["O", 0.9471, 0.2074, 0.9155], ["O", 0.6885, 0.5423, 0.8136], ["Al", 0.5965, 0.1906, 0.7389], ["O", 0.0835, 0.994, 0.8565], ["O", 0.5094, 0.4946, 0.6496], ["N", 0.1885, 0.3812, 0.7468], ["Si", 0.916, 0.8898, 0.8405], ["Si", 0.733, 0.4983, 0.7285], ["O", 0.6562, 0.8062, 0.966], ["O", 0.2747, 0.8661, 0.7359], ["O", 0.2477, 0.0079, 0.8062], ["O", 0.8162, 0.6377, 0.9621], ["Si", 0.5019, 0.5262, 0.9045], ["Si", 0.7945, 0.5767, 0.8425], ["Al", 0.2769, 0.5995, 0.9261], ["Al", 0.7381, 0.6882, 0.789], ["Al", 0.7868, 0.0458, 0.7695], ["O", 0.0936, 0.4683, 0.9147], ["Si", 0.4803, 0.4731, 0.6856], ["O", 0.4974, 0.8578, 0.6934], ["O", 0.8074, 0.1865, 0.9625], ["O", 0.6821, 0.3589, 0.6489], ["Al", 0.8696, 0.8233, 0.7339], ["O", 0.7928, 0.3139, 0.8079], ["N", 0.9008, 0.3477, 0.8685], ["Al", 0.1892, 0.1769, 0.8763], ["O", 0.3078, 0.6629, 0.9631], ["O", 0.6613, 0.864, 0.6474], ["Al", 0.0812, 0.9801, 0.784], ["N", 0.515, 0.0216, 0.6495], ["O", 0.8356, 0.4897, 0.913], ["N", 0.6774, 0.3921, 0.8574], ["Al", 0.7115, 0.8144, 0.8757], ["Al", 0.9907, 0.3469, 0.9456], ["Al", 0.9848, 0.0666, 0.9276], ["O", 0.6435, 0.9807, 0.9211], ["O", 0.6033, 0.1138, 0.8422], ["Si", 0.1679, 0.9101, 0.7209], ["O", 0.9822, 0.4843, 0.9657], ["Si", 0.0265, 0.3349, 0.8886], ["O", 0.6797, 0.0835, 0.7458], ["O", 0.7547, 0.0234, 0.692], ["O", 0.1144, 0.5749, 0.7523], ["Si", 0.5102, 0.7884, 0.7852], ["O", 0.3383, 0.1673, 0.6493], ["N", 0.3779, 0.312, 0.9698], ["O", 0.1056, 0.4126, 0.8136], ["O", 0.164, 0.8547, 0.6467], ["O", 0.7553, 0.8927, 0.7476], ["N", 0.3505, 0.4738, 0.9238], ["Si", 0.0063, 0.3505, 0.6644], ["O", 0.4769, 0.7926, 0.7493], ["Si", 0.1295, 0.4771, 0.7263], ["O", 0.1449, 0.3353, 0.65], ["Si", 0.3817, 0.6833, 0.6842], ["O", 0.4966, 0.2598, 0.8115], ["Al", 0.6233, 0.916, 0.7254], ["O", 0.3315, 0.3317, 0.6926], ["N", 0.2176, 0.1859, 0.7757], ["Si", 0.6499, 0.2674, 0.8272], ["Si", 0.3716, 0.7808, 0.8701], ["O", 0.5512, 0.8424, 0.861], ["N", 0.1253, 0.3106, 0.9629], ["O", 0.9865, 0.0003, 0.9629], ["O", 0.3497, 0.7504, 0.7951], ["Al", 0.2445, 0.4596, 0.8426], ["Al", 0.2031, 0.1624, 0.6796], ["O", 0.4774, 0.4872, 0.8696], ["Si", 0.7673, 0.3584, 0.8874], ["N", 0.8109, 0.7296, 0.8594], ["Al", 0.6821, 0.8494, 0.9302], ["O", 0.8555, 0.5196, 0.7054], ["O", 0.2815, 0.6248, 0.8549], ["O", 0.8181, 0.9725, 0.85], ["O", 0.4822, 0.6208, 0.6948], ["N", 0.8647, 0.676, 0.6498], ["O", 0.9711, 0.1471, 0.7686], ["O", 0.6023, 0.4776, 0.7069], ["N", 0.9912, 0.4877, 0.6502], ["O", 0.6685, 0.2257, 0.9118], ["Al", 0.6628, 0.991, 0.8378], ["O", 0.5625, 0.1629, 0.7017], ["Si", 0.361, 0.1567, 0.7857], ["Si", 0.738, 0.4924, 0.9407], ["Si", 0.6546, 0.1142, 0.9381], ["O", 0.948, 0.5887, 0.8345], ["O", 0.6904, 0.3688, 0.7511], ["N", 0.0503, 0.1255, 0.7075]]}, "structure_after_r2scan": {"lattice_angstrom": [[9.228, 5.328, 0.0], [-9.228, 5.328, 0.0], [0.0, 0.0, 44.779]], "sites_fractional": [["Si", 0.0027, 0.5014, 0.612], ["Si", 0.1708, 0.8377, 0.6105], ["Si", 0.0051, 0.0016, 0.6138], ["Si", 0.1688, 0.3369, 0.6121], ["Si", 0.3391, 0.6704, 0.6124], ["Si", 0.3404, 0.1687, 0.6121], ["Si", 0.5058, 0.4993, 0.6129], ["Si", 0.669, 0.8375, 0.6106], ["Si", 0.5068, 0.0052, 0.6113], ["Si", 0.6737, 0.3386, 0.6126], ["Si", 0.841, 0.669, 0.6121], ["Si", 0.8432, 0.1746, 0.6118], ["C", 0.1716, 0.6694, 0.5986], ["C", 0.3391, 0.0033, 0.5975], ["C", 0.1713, 0.1695, 0.5998], ["C", 0.3382, 0.5019, 0.5993], ["C", 0.5024, 0.8356, 0.5972], ["C", 0.5045, 0.3342, 0.598], ["C", 0.6705, 0.6692, 0.5991], ["C", 0.8397, 0.0042, 0.5989], ["C", 0.6745, 0.1716, 0.5981], ["C", 0.8375, 0.5027, 0.597], ["C", 0.0037, 0.8381, 0.5972], ["C", 0.0061, 0.3372, 0.5967], ["Si", 0.1673, 0.6668, 0.5561], ["Si", 0.3345, 0.0007, 0.5557], ["Si", 0.1671, 0.1668, 0.5565], ["Si", 0.334, 0.5001, 0.5564], ["Si", 0.4997, 0.8334, 0.5555], ["Si", 0.5009, 0.3333, 0.556], ["Si", 0.6672, 0.6667, 0.5563], ["Si", 0.835, 0.0009, 0.5561], ["Si", 0.6685, 0.168, 0.556], ["Si", 0.8339, 0.5002, 0.5557], ["Si", 0.0001, 0.8343, 0.5557], ["Si", 0.0007, 0.334, 0.5554], ["C", 0.1667, 0.5, 0.5418], ["C", 0.3333, 0.8333, 0.5418], ["C", 0.1667, 1.0, 0.5418], ["C", 0.3333, 0.3333, 0.5418], ["C", 0.5, 0.6667, 0.5418], ["C", 0.5, 0.1667, 0.5418], ["C", 0.6667, 0.5, 0.5418], ["C", 0.8333, 0.8333, 0.5418], ["C", 0.6667, 1.0, 0.5418], ["C", 0.8333, 0.3333, 0.5418], ["C", 0.0, 0.6667, 0.5418], ["C", 0.0, 0.1667, 0.5418], ["Si", 0.1667, 0.5, 0.4995], ["Si", 0.3333, 0.8333, 0.4995], ["Si", 0.1667, 1.0, 0.4995], ["Si", 0.3333, 0.3333, 0.4995], ["Si", 0.5, 0.6667, 0.4995], ["Si", 0.5, 0.1667, 0.4995], ["Si", 0.6667, 0.5, 0.4995], ["Si", 0.8333, 0.8333, 0.4995], ["Si", 0.6667, 1.0, 0.4995], ["Si", 0.8333, 0.3333, 0.4995], ["Si", 0.0, 0.6667, 0.4995], ["Si", 0.0, 0.1667, 0.4995], ["C", 0.1667, 0.6667, 0.4854], ["C", 0.3333, 0.0, 0.4854], ["C", 0.1667, 0.1667, 0.4854], ["C", 0.3333, 0.5, 0.4854], ["C", 0.5, 0.8333, 0.4854], ["C", 0.5, 0.3333, 0.4854], ["C", 0.6667, 0.6667, 0.4854], ["C", 0.8333, 0.0, 0.4854], ["C", 0.6667, 0.1667, 0.4854], ["C", 0.8333, 0.5, 0.4854], ["C", 0.0, 0.8333, 0.4854], ["C", 0.0, 0.3333, 0.4854], ["Si", 0.1667, 0.6667, 0.4433], ["Si", 0.3333, 0.0, 0.4433], ["Si", 0.1667, 0.1667, 0.4433], ["Si", 0.3333, 0.5, 0.4433], ["Si", 0.5, 0.8333, 0.4433], ["Si", 0.5, 0.3333, 0.4433], ["Si", 0.6667, 0.6667, 0.4433], ["Si", 0.8333, 0.0, 0.4433], ["Si", 0.6667, 0.1667, 0.4433], ["Si", 0.8333, 0.5, 0.4433], ["Si", 0.0, 0.8333, 0.4433], ["Si", 0.0, 0.3333, 0.4433], ["C", 1.0, 0.5, 0.4294], ["C", 0.1667, 0.8333, 0.4294], ["C", 0.0, 0.0, 0.4294], ["C", 0.1667, 0.3333, 0.4294], ["C", 0.3333, 0.6667, 0.4294], ["C", 0.3333, 0.1667, 0.4294], ["C", 0.5, 0.5, 0.4294], ["C", 0.6667, 0.8333, 0.4294], ["C", 0.5, 1.0, 0.4294], ["C", 0.6667, 0.3333, 0.4294], ["C", 0.8333, 0.6667, 0.4294], ["C", 0.8333, 0.1667, 0.4294], ["Si", 1.0, 0.5, 0.3871], ["Si", 0.1667, 0.8333, 0.3871], ["Si", 0.0, 0.0, 0.3871], ["Si", 0.1667, 0.3333, 0.3871], ["Si", 0.3333, 0.6667, 0.3871], ["Si", 0.3333, 0.1667, 0.3871], ["Si", 0.5, 0.5, 0.3871], ["Si", 0.6667, 0.8333, 0.3871], ["Si", 0.5, 1.0, 0.3871], ["Si", 0.6667, 0.3333, 0.3871], ["Si", 0.8333, 0.6667, 0.3871], ["Si", 0.8333, 0.1667, 0.3871], ["C", 0.1667, 0.6667, 0.373], ["C", 0.3333, 0.0, 0.373], ["C", 0.1667, 0.1667, 0.373], ["C", 0.3333, 0.5, 0.373], ["C", 0.5, 0.8333, 0.373], ["C", 0.5, 0.3333, 0.373], ["C", 0.6667, 0.6667, 0.373], ["C", 0.8333, 0.0, 0.373], ["C", 0.6667, 0.1667, 0.373], ["C", 0.8333, 0.5, 0.373], ["C", 0.0, 0.8333, 0.373], ["C", 0.0, 0.3333, 0.373], ["H", 0.1667, 0.6667, 0.3491], ["H", 0.3333, 0.0, 0.3491], ["H", 0.1667, 0.1667, 0.3491], ["H", 0.3333, 0.5, 0.3491], ["H", 0.5, 0.8333, 0.3491], ["H", 0.5, 0.3333, 0.3491], ["H", 0.6667, 0.6667, 0.3491], ["H", 0.8333, 0.0, 0.3491], ["H", 0.6667, 0.1667, 0.3491], ["H", 0.8333, 0.5, 0.3491], ["H", 0.0, 0.8333, 0.3491], ["H", 0.0, 0.3333, 0.3491], ["Si", 0.9924, 0.4934, 0.0007], ["Si", 0.1618, 0.8303, 0.0059], ["Si", 0.9941, 0.9983, 0.9988], ["Si", 0.1546, 0.3243, 0.0002], ["Si", 0.3277, 0.6615, 0.998], ["Si", 0.3358, 0.185, 1.0], ["Si", 0.4756, 0.4653, 0.9991], ["Si", 0.6582, 0.8213, 0.0003], ["Si", 0.501, 0.0034, 0.9981], ["Si", 0.667, 0.3339, 0.0014], ["Si", 0.8233, 0.6543, 0.9983], ["Si", 0.8235, 0.163, 0.0004], ["C", 0.1625, 0.6635, 0.0138], ["C", 0.3303, 0.003, 0.0101], ["C", 0.1598, 0.1606, 0.0146], ["C", 0.3254, 0.4937, 0.0131], ["C", 0.4941, 0.8315, 0.0125], ["C", 0.5035, 0.3275, 0.0177], ["C", 0.6554, 0.6512, 0.0124], ["C", 0.8264, 0.9952, 0.0131], ["C", 0.6619, 0.1647, 0.0146], ["C", 0.8317, 0.4987, 0.0152], ["C", 0.9918, 0.8277, 0.012], ["C", 0.9915, 0.3271, 0.0148], ["Si", 0.1659, 0.6656, 0.0566], ["Si", 0.3336, 0.0015, 0.056], ["Si", 0.1654, 0.1658, 0.0561], ["Si", 0.3331, 0.4994, 0.0556], ["Si", 0.4992, 0.8332, 0.0553], ["Si", 0.5012, 0.3334, 0.0578], ["Si", 0.6633, 0.6617, 0.0553], ["Si", 0.8325, 0.0002, 0.0557], ["Si", 0.6663, 0.1663, 0.0564], ["Si", 0.8325, 0.4996, 0.0565], ["Si", 0.9978, 0.8319, 0.0562], ["Si", 0.9981, 0.3315, 0.0564], ["C", 0.1667, 0.5, 0.0702], ["C", 0.3333, 0.8333, 0.0702], ["C", 0.1667, 1.0, 0.0702], ["C", 0.3333, 0.3333, 0.0702], ["C", 0.5, 0.6667, 0.0702], ["C", 0.5, 0.1667, 0.0702], ["C", 0.6667, 0.5, 0.0702], ["C", 0.8333, 0.8333, 0.0702], ["C", 0.6667, 1.0, 0.0702], ["C", 0.8333, 0.3333, 0.0702], ["C", 0.0, 0.6667, 0.0702], ["C", 0.0, 0.1667, 0.0702], ["Si", 0.1667, 0.5, 0.1125], ["Si", 0.3333, 0.8333, 0.1125], ["Si", 0.1667, 1.0, 0.1125], ["Si", 0.3333, 0.3333, 0.1125], ["Si", 0.5, 0.6667, 0.1125], ["Si", 0.5, 0.1667, 0.1125], ["Si", 0.6667, 0.5, 0.1125], ["Si", 0.8333, 0.8333, 0.1125], ["Si", 0.6667, 1.0, 0.1125], ["Si", 0.8333, 0.3333, 0.1125], ["Si", 0.0, 0.6667, 0.1125], ["Si", 0.0, 0.1667, 0.1125], ["C", 0.1667, 0.6667, 0.1265], ["C", 0.3333, 0.0, 0.1265], ["C", 0.1667, 0.1667, 0.1265], ["C", 0.3333, 0.5, 0.1265], ["C", 0.5, 0.8333, 0.1265], ["C", 0.5, 0.3333, 0.1265], ["C", 0.6667, 0.6667, 0.1265], ["C", 0.8333, 0.0, 0.1265], ["C", 0.6667, 0.1667, 0.1265], ["C", 0.8333, 0.5, 0.1265], ["C", 0.0, 0.8333, 0.1265], ["C", 0.0, 0.3333, 0.1265], ["Si", 0.1667, 0.6667, 0.1687], ["Si", 0.3333, 0.0, 0.1687], ["Si", 0.1667, 0.1667, 0.1687], ["Si", 0.3333, 0.5, 0.1687], ["Si", 0.5, 0.8333, 0.1687], ["Si", 0.5, 0.3333, 0.1687], ["Si", 0.6667, 0.6667, 0.1687], ["Si", 0.8333, 0.0, 0.1687], ["Si", 0.6667, 0.1667, 0.1687], ["Si", 0.8333, 0.5, 0.1687], ["Si", 0.0, 0.8333, 0.1687], ["Si", 0.0, 0.3333, 0.1687], ["C", 1.0, 0.5, 0.1826], ["C", 0.1667, 0.8333, 0.1826], ["C", 0.0, 0.0, 0.1826], ["C", 0.1667, 0.3333, 0.1826], ["C", 0.3333, 0.6667, 0.1826], ["C", 0.3333, 0.1667, 0.1826], ["C", 0.5, 0.5, 0.1826], ["C", 0.6667, 0.8333, 0.1826], ["C", 0.5, 1.0, 0.1826], ["C", 0.6667, 0.3333, 0.1826], ["C", 0.8333, 0.6667, 0.1826], ["C", 0.8333, 0.1667, 0.1826], ["Si", 1.0, 0.5, 0.2249], ["Si", 0.1667, 0.8333, 0.2249], ["Si", 0.0, 0.0, 0.2249], ["Si", 0.1667, 0.3333, 0.2249], ["Si", 0.3333, 0.6667, 0.2249], ["Si", 0.3333, 0.1667, 0.2249], ["Si", 0.5, 0.5, 0.2249], ["Si", 0.6667, 0.8333, 0.2249], ["Si", 0.5, 1.0, 0.2249], ["Si", 0.6667, 0.3333, 0.2249], ["Si", 0.8333, 0.6667, 0.2249], ["Si", 0.8333, 0.1667, 0.2249], ["C", 0.1667, 0.6667, 0.239], ["C", 0.3333, 0.0, 0.239], ["C", 0.1667, 0.1667, 0.239], ["C", 0.3333, 0.5, 0.239], ["C", 0.5, 0.8333, 0.239], ["C", 0.5, 0.3333, 0.239], ["C", 0.6667, 0.6667, 0.239], ["C", 0.8333, 0.0, 0.239], ["C", 0.6667, 0.1667, 0.239], ["C", 0.8333, 0.5, 0.239], ["C", 0.0, 0.8333, 0.239], ["C", 0.0, 0.3333, 0.239], ["H", 0.1667, 0.6667, 0.2629], ["H", 0.3333, 0.0, 0.2629], ["H", 0.1667, 0.1667, 0.2629], ["H", 0.3333, 0.5, 0.2629], ["H", 0.5, 0.8333, 0.2629], ["H", 0.5, 0.3333, 0.2629], ["H", 0.6667, 0.6667, 0.2629], ["H", 0.8333, 0.0, 0.2629], ["H", 0.6667, 0.1667, 0.2629], ["H", 0.8333, 0.5, 0.2629], ["H", 0.0, 0.8333, 0.2629], ["H", 0.0, 0.3333, 0.2629], ["O", 0.3504, 0.6736, 0.6492], ["O", 0.251, 0.5982, 0.7042], ["O", 0.277, 0.0426, 0.6979], ["O", 0.6592, 0.9364, 0.798], ["N", 0.9215, 0.8493, 0.8028], ["Al", 0.8399, 0.4982, 0.6663], ["O", 0.0175, 0.3572, 0.7007], ["O", 0.8701, 0.1898, 0.6492], ["O", 0.583, 0.6693, 0.7908], ["O", 0.1836, 0.1565, 0.9186], ["O", 0.5227, 0.0414, 0.9621], ["Al", 0.474, 0.3534, 0.8416], ["N", 0.0159, 0.9921, 0.6546], ["O", 0.6782, 0.3506, 0.9649], ["Al", 0.2877, 0.7277, 0.7574], ["O", 0.7849, 0.6362, 0.7494], ["Si", 0.915, 0.9993, 0.6864], ["Al", 0.2193, 0.3469, 0.7876], ["Si", 0.2676, 0.3108, 0.9426], ["O", 0.349, 0.1737, 0.8602], ["Al", 0.443, 0.1007, 0.6748], ["O", 0.8484, 0.83, 0.6952], ["O", 0.3617, 0.7462, 0.9049], ["O", 0.4555, 0.1009, 0.7631], ["N", 0.0677, 0.9141, 0.7457], ["O", 0.6019, 0.4642, 0.9231], ["O", 0.8488, 0.9063, 0.9089], ["O", 0.0596, 0.7872, 0.6965], ["Al", 0.9646, 0.4146, 0.8277], ["Si", 0.1146, 0.1838, 0.7427], ["O", 0.3504, 0.3901, 0.8186], ["N", 0.1485, 0.2959, 0.8691], ["Si", 0.0104, 0.817, 0.6642], ["Al", 0.2689, 0.9894, 0.8457], ["O", 0.3264, 0.8768, 0.8584], ["O", 0.6018, 0.6934, 0.9048], ["Si", 0.621, 0.9596, 0.667], ["O", 0.9514, 0.1986, 0.9158], ["O", 0.7061, 0.5305, 0.8118], ["Al", 0.6056, 0.1762, 0.7393], ["O", 0.0896, 0.9782, 0.8564], ["O", 0.5114, 0.4873, 0.6488], ["N", 0.191, 0.3671, 0.7469], ["Si", 0.9232, 0.8737, 0.8396], ["Si", 0.738, 0.4865, 0.7278], ["O", 0.6549, 0.8011, 0.9653], ["O", 0.2845, 0.8541, 0.7346], ["O", 0.254, 0.9979, 0.8063], ["O", 0.8177, 0.6318, 0.9616], ["Si", 0.5063, 0.5155, 0.9043], ["Si", 0.8042, 0.5633, 0.8415], ["Al", 0.2807, 0.5914, 0.9259], ["Al", 0.7499, 0.6756, 0.7879], ["Al", 0.7984, 0.0299, 0.7691], ["O", 0.0989, 0.459, 0.9142], ["Si", 0.4867, 0.4662, 0.6848], ["O", 0.5032, 0.8499, 0.6934], ["O", 0.809, 0.179, 0.9622], ["O", 0.6832, 0.3531, 0.6487], ["Al", 0.8816, 0.8127, 0.7326], ["O", 0.8024, 0.3013, 0.8076], ["N", 0.9068, 0.3361, 0.8685], ["Al", 0.1928, 0.1601, 0.8766], ["O", 0.3081, 0.6559, 0.9627], ["O", 0.6633, 0.8589, 0.6469], ["Al", 0.0901, 0.974, 0.7834], ["N", 0.5184, 0.0149, 0.6494], ["O", 0.8401, 0.4803, 0.913], ["N", 0.6836, 0.3786, 0.8568], ["Al", 0.7207, 0.8006, 0.8752], ["Al", 0.9936, 0.3406, 0.9453], ["Al", 0.9878, 0.0573, 0.9276], ["O", 0.6465, 0.9726, 0.9206], ["O", 0.6121, 0.0988, 0.8413], ["Si", 0.1781, 0.9009, 0.7204], ["O", 0.9832, 0.4775, 0.9651], ["Si", 0.0324, 0.3232, 0.8885], ["O", 0.6936, 0.0735, 0.7459], ["O", 0.7606, 0.0124, 0.6916], ["O", 0.1227, 0.5668, 0.7518], ["Si", 0.52, 0.7731, 0.7845], ["O", 0.3446, 0.1621, 0.6493], ["N", 0.3811, 0.31, 0.9702], ["O", 0.115, 0.3985, 0.8134], ["O", 0.1622, 0.8507, 0.6464], ["O", 0.7656, 0.8805, 0.7458], ["N", 0.3546, 0.4661, 0.9234], ["Si", 0.0086, 0.3453, 0.6643], ["O", 0.4867, 0.7815, 0.7487], ["Si", 0.136, 0.4657, 0.7263], ["O", 0.1472, 0.3335, 0.6493], ["Si", 0.3899, 0.6757, 0.6838], ["O", 0.5055, 0.2467, 0.8119], ["Al", 0.6321, 0.9061, 0.725], ["O", 0.3368, 0.3266, 0.6921], ["N", 0.2366, 0.179, 0.7742], ["Si", 0.6592, 0.2538, 0.8269], ["Si", 0.3792, 0.7662, 0.8694], ["O", 0.5583, 0.8275, 0.8603], ["N", 0.1289, 0.306, 0.9627], ["O", 0.9875, 0.9928, 0.963], ["O", 0.3603, 0.7369, 0.7947], ["Al", 0.2513, 0.4422, 0.8426], ["Al", 0.2111, 0.1552, 0.6794], ["O", 0.4826, 0.4714, 0.8699], ["Si", 0.7738, 0.3487, 0.8872], ["N", 0.8173, 0.7146, 0.8586], ["Al", 0.6847, 0.841, 0.9293], ["O", 0.8609, 0.5084, 0.7048], ["O", 0.2915, 0.6082, 0.8551], ["O", 0.8253, 0.9569, 0.8493], ["O", 0.4949, 0.6172, 0.6937], ["N", 0.867, 0.6699, 0.6495], ["O", 0.9835, 0.1238, 0.7692], ["O", 0.6094, 0.468, 0.7055], ["N", 0.9916, 0.4806, 0.6498], ["O", 0.6729, 0.2171, 0.9117], ["Al", 0.6706, 0.9757, 0.8371], ["O", 0.5702, 0.1483, 0.702], ["Si", 0.3721, 0.1436, 0.7856], ["Si", 0.7423, 0.4847, 0.9406], ["Si", 0.657, 0.1049, 0.9379], ["O", 0.9583, 0.5752, 0.8345], ["O", 0.691, 0.3562, 0.7503], ["N", 0.0584, 0.1198, 0.7069]]}, "definitions": "The barrier for holes is the channel's valence edge less the insulator's, and that for electrons is the insulator's conduction edge less the channel's. By our own rule, the glass's valence edge passes over one filled level for every 20 anions, which in oxides usually puts it 0.2 to 0.7 eV under the highest, and with nitrogen can put it further. Its conduction edge passes over up to as many empty levels that are spread over fewer than ten atoms.", "run_times": ["r²SCAN and HSE06 on the channel's crystal (8 atoms): 8 s on 16 vCPUs (Intel Xeon).", "melt, quench and vibrations of the glass with PET-MAD, 6 runs (124 atoms): 2,225 to 3,241 s each on 4 vCPUs (AMD EPYC).", "r²SCAN relaxation of the glass in the DFT code, 6 runs (124 atoms): 115 to 308 s each on 16 vCPUs (AMD EPYC, Intel Xeon).", "levels of the glass in the DFT code, once with HSE06 and twice with dielectric-dependent PBE0, 6 runs (124 atoms): 202 to 381 s each on 16 vCPUs (AMD EPYC, Intel Xeon).", "melt and quench of the insulator on the channel with PET-MAD, 10 runs (293 atoms): 526 to 2,030 s each on 16 vCPUs (AMD EPYC, Intel Xeon).", "r²SCAN relaxation of the stack in the DFT code, 10 runs (389 atoms): 219 to 579 s each on 16 vCPUs (Intel Xeon)."]}